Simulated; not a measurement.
{"formula": "TbPt2Sn", "space_group": "P6_3/mmc", "property": "Mössbauer parameters", "of": {"nucleus": "119Sn"}, "method": {"name": "r²SCAN", "program": "our DFT code", "known_error": "In our tests its isomer shifts missed 27 measured ones by 0.12 mm/s on average, and its splittings were typically a quarter off, and too large for tin(II)."}, "notes": ["The parameters are for atoms at rest. Velocities are for the γ ray of 23.87 keV. The splitting has the sign of eQVzz, for the excited level's tabulated quadrupole moment Q of −132 mb (Stone, IAEA, INDC(NDS)-0833, 2021).", "The isomer shift is against CaSnO₃ or SnO₂, from the density at the nucleus by a straight line that is fitted to the measured shifts of 27 sites. How well it ranks similar crystals hasn't been tested. Any hyperfine field from the 4f moments of Tb is left out.", "Spin–orbit coupling is left out, which can move the gradients at and beside Pt and Sn. In our tests it moved some heavy elements' by next to nothing, and Bi's in Bi₂Se₃ by over half.", "The remaining notes are on the crystal's structure and ground state.", "Tb is calculated as trivalent, with its 4f electrons held in the core, so their moment and levels are left out. Its PAW file is pslibrary's, regenerated with an added f projector that was set by agreement with VASP.", "The ground state's values with spin–orbit coupling are our DFT code's without it, plus the changes that VASP finds in r²SCAN, since our DFT code can't add it with our PAW files that hold 4f electrons in the core."], "caution": "The crystal's structure or ground state is in some doubt; see the notes after the results.", "values": {"sites": {"Sn": {"isomer_shift_mm_per_s": 1.5, "quadrupole_splitting_mm_per_s": -1.37, "Vzz_1e21_V_per_m2": 16.6, "asymmetry": 0, "Vzz_axis": "along c"}}}, "structure": {"cell": {"a": 4.529, "c": 9.1}, "sites": [["Tb", "2c", "1/3", "2/3", 0.25], ["Pt", "4f", "1/3", "2/3", 0.5885], ["Sn", "2a", 0, 0, 0]], "relaxed_in": "r²SCAN", "starting_structure": "a calculated one from the Materials Project"}, "ground_state": {"method": "r²SCAN", "program": "our DFT code", "energy_above_hull_meV_per_atom": 0, "magnetic_order_without_4f_moments": "none"}, "notes_on_the_results": {"notes": ["By Löwdin's projections, Sn's valence shell holds 1.37 s and 2.90 p electrons, of which the p orbital along the axis of Vzz holds 0.88 electrons, and the two across it 1.01 each on average. These counts move charge from anions to cations, so they compare only between sites with like neighbours, and to about 0.03 electron. In our tests an imbalance of under 0.2 electron followed the gradient poorly. In a few test crystals an s electron was worth about +3.6 mm/s of shift, and a p electron −0.4.", "The remaining notes are on the crystal's structure and ground state.", "Learned potentials relaxed some other structures of this formula and put them higher, and DFT didn't calculate them, so one may still be lower."]}, "run_times": {"this_property": ["Our DFT code, r²SCAN single point with electric field gradients (8 atoms, 2,916 k-points): 13 s on 16 vCPUs (AMD EPYC).", "Our DFT code, r²SCAN single point with electric field gradients (8 atoms, 1,372 k-points): 14 s on 4 vCPUs (AMD EPYC).", "Our DFT code, r²SCAN single point (8 atoms, 726 k-points): 20 s on 4 vCPUs (AMD EPYC).", "Together these used 5.7 vCPU-minutes."]}}